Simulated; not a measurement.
{"formula": "Yb2Ni12P7", "space_group": "P-6", "property": "a calculation that gave no result", "of": "relaxed structure and ground state", "method": {"name": "MS2", "program": "VASP 6.6.1", "in_general": "The crystal is relaxed with density functional theory in VASP, a plane-wave PAW code, using MS2, a meta-GGA functional, with spin. DFT starts from a learned potential's guess (PET-MAD or PET-OMat) where that lies near the starting structure, and from the starting structure too where the guess goes far. A few collinear magnetic orders are tried wherever a moment survives, and the relaxation keeps the starting symmetry unless such an order lowers it. All this is at 0 K, for perfectly ordered crystals, without zero-point energy, spin–orbit coupling, a Hubbard U or long-range dispersion forces. VASP gives the energies, forces and stresses, and our own optimiser moves the atoms and the cell, with the stress corrected for the finite cutoff. In our tests, runs on one structure settled in states up to 0.17 eV per atom apart, and volumes were up to 8% too small."}, "notes": ["Its times may leave out other runs that it had begun."], "structure": {"relaxed_in": null, "starting_structure": "a calculated one from the Materials Project", "before_relaxation": {"space_group": "P-6", "cell": {"a": 9.016, "c": 3.658}, "sites": [["Yb", "1a", 0, 0, 0], ["Yb", "1d", "1/3", "2/3", 0.5], ["Ni", "3j", 0.1019, 0.394, 0], ["Ni", "3j", 0.3903, 0.2104, 0], ["Ni", "3k", 0.0469, 0.764, 0.5], ["Ni", "3k", 0.5464, 0.1195, 0.5], ["P", "1e", "2/3", "1/3", 0], ["P", "3j", 0.0746, 0.6274, 0], ["P", "3k", 0.2617, 0.0375, 0.5]]}}, "notes_on_the_results": {"notes": ["The electrons did not reach self-consistency."]}, "run_times": {"this_calculation": ["VASP, MS2 single point, with its SCF unconverged, 2 runs (21 atoms, 20 k-points, spin-polarised, light settings): 2.5 to 2.7 h each on 4 vCPUs (AMD EPYC).", "VASP, check of an input that wasn't run, unfinished: 2 s on 4 vCPUs (AMD EPYC).", "Together these used 21 vCPU-hours."]}}